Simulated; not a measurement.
{"formula": "AlAsO4", "space_group": "Cmcm", "property": "orbital make-up of the electronic states", "method": {"name": "r²SCAN, with Löwdin's projections of the states", "program": "our DFT code", "known_error": "In our tests on 61 crystals, our DFT code and VASP agreed within 0.05 eV on a centre and 1 point on a share nine times in ten, but another choice of orbitals often changes a share by 10 to 60% of itself, and typically moves a centre by 0.1 eV, or by 0.3 for an early metal's d and 0.7 for a metal's p."}, "notes": ["Our DFT code projects the states on free atoms' orbitals, made orthogonal by Löwdin's method, and our own script averages over energy, so counts and shares are approximate.", "A shell's centre is the mean energy of the middle 80% of its filled states, over all its element's atoms, and its marks are the means around their 10% and 90% points. Its count includes its share of the bonds, so a formally empty shell has one too.", "What a shell has below the lowest energy that is counted, as in the 2s bands of N, O and F, is left out, so its count can be short.", "Energies are from the valence-band top, and states are counted down to −12 eV, or −17 for As 4s. A shell may have gaps between its marks, so its centre is a mean and needn't be a level. Weight in a distant band can pull a mark far out, and the centre too.", "The shares of the highest filled and the lowest empty state are means over any states that are degenerate with them. Those within 0.3 eV can differ, since a flatter band nearby can outweigh that state.", "The remaining notes are on the crystal's structure and ground state.", "The gap in r²SCAN is typically 20 to 30% too narrow, by our tests."], "caution": "Some of these results are doubtful; see the notes after them.", "structure": {"cell": {"a": 5.304, "b": 7.875, "c": 6.011}, "sites": [["Al", "4a", 0, 0, 0], ["As", "4c", 0, 0.3466, 0.25], ["O", "8f", 0, 0.2307, 0.0207], ["O", "8g", 0.2407, 0.9792, 0.25]], "relaxed_in": "r²SCAN", "starting_structure": "a calculated one from the Alexandria database"}, "values": {"filled_shells": {"Al 3p": {"electrons_per_atom": 0.7, "centre_eV": -4.79, "lower_mark_eV": -8.0, "upper_mark_eV": -2.6}, "As 4s": {"electrons_per_atom": 0.6, "centre_eV": -9.32, "lower_mark_eV": -9.9, "upper_mark_eV": -7.3}, "As 4p": {"electrons_per_atom": 1.2, "centre_eV": -5.42, "lower_mark_eV": -6.9, "upper_mark_eV": -3.0}, "O 2p": {"electrons_per_atom": 5.0, "centre_eV": -3.06, "lower_mark_eV": -6.9, "upper_mark_eV": -0.8}}, "shares_within_0.3_eV_of_the_valence_band_top_percent": {"O 2p": 97, "As 4p": 1, "the rest": 2}, "shares_within_0.3_eV_of_the_conduction_band_bottom_percent": {"As 4s": 27, "O 2p": 18, "As 4p": 5, "Al 3p": 2, "the rest": 48}, "shares_of_the_highest_filled_state_percent": {"O 2p": 98, "the rest": 2}, "shares_of_the_lowest_empty_state_percent": {"As 4s": 28, "O 2p": 15, "As 4p": 5, "the rest": 52}}, "ground_state": {"method": "r²SCAN", "program": "our DFT code", "energy_above_hull_meV_per_atom": 34, "magnetic_order": "none"}, "notes_on_the_results": {"notes": ["The rest of the states lies in shells that aren't named, such as most elements' outer s, or in no orbital, as between the atoms. At the conduction-band bottom it is so large that the named shells are a poor description.", "The remaining notes are on the crystal's structure and ground state.", "The crystal lies 34 meV per atom above another structure of this formula, a measured one (COD 9008401) in space group P3_221."]}, "run_times": {"this_property": ["Our DFT code, r²SCAN single point with density of states (12 atoms, 144 k-points, 1,521-point k-mesh for the density of states): 25 s on 16 vCPUs (Intel Xeon)."]}}